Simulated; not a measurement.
{"formula": "La2Pd4GaAl", "space_group": "P-3m1", "property": "relaxed structure and formation energy", "method": {"name": "r²SCAN", "program": "dft", "known_error": "On alloys and other crystals with few anions or none in our tests, it missed measured formation enthalpies by 0.05 eV per atom and volumes by 1.5% on average. Its competing phases and elements may have used any of our builds. Put on one zero, their energies agreed within 0.13 meV per atom in nine of ten, but about one magnetic run in fifty ended in another state."}, "notes": ["A learned potential took the relaxation's first steps, and DFT finished it. No distortion of lower symmetry was looked for, except any that an order of spins or orbitals brings, so the crystal may be unstable against one.", "The hull is built from a list of measured and predicted phases of these elements, in the same method. Most of those were relaxed by a learned potential and then loosely by DFT, which in a few left the potential's cell as it was.", "In our tests the cohesive energies of 22 transition metals missed by 0.4 eV per atom on average, and a compound carries its elements' errors in proportion.", "The states at the Fermi level are averaged over about 0.1 eV.", "A label such as Pd1 counts that element's sites, in the structure's order.", "Our list of phases has no other structure of this formula, so none was compared."], "values": {"formation_energy_eV_per_atom": -0.885, "energy_above_hull_meV_per_atom": 16, "cohesive_energy_eV_per_atom": 4.72, "band_gap_eV": 0.0, "states_at_fermi_level_per_eV_per_atom": 0.5, "unenhanced_sommerfeld_coefficient_mJ_per_K2_per_mol_of_atoms": 1.17, "density_g_per_cm3": 8.02, "volume_Å3_per_atom": 20.71, "magnetic_order": "none", "dimensions_of_bonding": 3, "is_polar": false, "nearest_neighbours_Å": {"Pd–Al": 2.63, "Pd–Ga": 2.63, "La–Pd": 3.07}, "neighbours": {"La": "8 Pd at 3.07 to 3.14 Å, 3 Ga at 3.52 Å and 3 Al at 3.55 Å", "Pd1": "3 Al at 2.63 Å, 3 Pd at 2.85 Å and 4 La (1 at 3.09 and 3 at 3.14 Å)", "Pd2": "3 Ga at 2.63 Å, 3 Pd at 2.86 Å and 4 La (1 at 3.07 and 3 at 3.12 Å)", "Ga": "6 Pd at 2.63 Å and 6 La at 3.52 Å [distorted icosahedron]", "Al": "6 Pd at 2.63 Å and 6 La at 3.55 Å [distorted icosahedron]"}, "lowest_mixture_of_other_formulas": [{"formula": "LaPd2Al", "space_group": "Pnma", "share_of_atoms": 0.5, "formation_energy_eV_per_atom": -0.905, "structure_is_by_analogy": true}, {"formula": "LaPd2Ga", "space_group": "Pnma", "share_of_atoms": 0.5, "formation_energy_eV_per_atom": -0.898, "structure_is_from": "the Materials Project"}], "energy_above_that_mixture_meV_per_atom": 16}, "structure": {"cell": {"a": 4.423, "c": 9.778}, "sites": [["La", "2d", "1/3", "2/3", 0.2482], ["Pd", "2d", "1/3", "2/3", 0.5644], ["Pd", "2d", "1/3", "2/3", 0.9343], ["Ga", "1a", 0, 0, 0], ["Al", "1b", 0, 0, 0.5]], "relaxed_in": "r²SCAN", "before_relaxation": {"source": "a calculated one from the Open Quantum Materials Database", "space_group": "P-3m1", "cell": {"a": 4.462, "c": 9.727}, "sites": [["La", "2d", "1/3", "2/3", 0.2487], ["Pd", "2d", "1/3", "2/3", 0.5668], ["Pd", "2d", "1/3", "2/3", 0.932], ["Ga", "1a", 0, 0, 0], ["Al", "1b", 0, 0, 0.5]]}}, "notes_on_the_results": {"notes": ["The formation energy is relative to double hcp La, fcc Pd (ferromagnetic in r²SCAN, unlike the real metal; the moments lower that metal by about 10 meV per Pd atom), α-Ga and fcc Al.", "No lower state came from starting with parallel or opposed spins."]}, "run_times": {"relaxation_and_ground_state": ["The learned potential PET-MAD, first guess at the structure, which DFT may not use (8 atoms): 13 s on 4 vCPUs (AMD EPYC).", "r²SCAN single point, 8 runs (8 atoms): from 7 s (256 k-points, light settings) to 20 s (243 k-points, spin-polarised, light settings) on 4 vCPUs (AMD EPYC), summing to 1.8 min.", "r²SCAN single point, 4 runs (16 atoms, 128 k-points, spin-polarised, light settings): 10 to 21 s each on 16 vCPUs (AMD EPYC), summing to 58 s.", "r²SCAN relaxation (8 atoms, 243 k-points, 6 steps): 24 s on 4 vCPUs (AMD EPYC).", "r²SCAN relaxation (8 atoms, 605 k-points, 4 steps): 9 s on 16 vCPUs (AMD EPYC).", "r²SCAN single point with band energies (8 atoms, 300 k-points, bands at 191 k-points): 11 s on 16 vCPUs (AMD EPYC).", "Together these used 30 vCPU-minutes."]}}